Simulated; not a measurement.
{"formula": "ZrV2O7", "space_group": "Pa-3", "property": "a calculation that gave no result", "of": {"calculation": "a search for hops in a learned potential", "settings": {"ion": "O", "by": "interstitial"}}, "method": {"name": "a search for hops in a learned potential, for the crystal as relaxed in r²SCAN", "program": "UPET 0.3.1, and the DFT code"}, "notes": ["The remaining notes are on the crystal's structure and ground state.", "In our tests on thirteen oxides of pentavalent V, the gap in r²SCAN was from 13% narrower than the measured one to 30% wider, and more often wider."], "structure": {"cell": {"a": 8.914}, "sites": [["Zr", "4a", 0, 0, 0], ["V", "8c", 0.3858, 0.3858, 0.3858], ["O", "4b", 0.5, 0.5, 0.5], ["O", "24d", 0.0636, 0.7051, 0.4082]], "relaxed_in": "r²SCAN", "starting_structure": "a calculated one from the Materials Project"}, "ground_state": {"method": "r²SCAN", "program": "dft", "energy_above_hull_meV_per_atom": 0, "magnetic_order": "none"}, "notes_on_the_results": {"notes": ["No barrier is given for interstitial O, since the search in the learned potential failed to reach the saddle of a hop that may decide the barrier, and a second search, in PET-OMat, gave no sound path either. So DFT had no sound path to calculate. The search ran in the learned potential PET-MAD, in a supercell of 80 atoms that repeats every 12.6 Å, with the crystal's lattice held. The interstitial and its saddles were then relaxed again in a cell of 320 atoms (17.8 Å), whose energies are given. The potential has no notion of charge. The interstitial can rest in several forms. Form A is a pair of O atoms 1.47 Å apart that share one O2 site. Form B, which is 0.01 eV higher, is at (0.03, 0.23, 0.09), with 1 V at 1.95 Å, 1 Zr at 2.19 Å and 1 O at 1.47 Å. Form C, which is 0.10 eV higher, is at (0.01, 0.38, 0.29), with 1 V at 2.02 Å, 1 Zr at 2.13 Å and 1 O at 1.47 Å. Form D, which is 0.17 eV higher, is at (0.20, 0.30, 0.35), with 1 V at 1.85 Å and 1 O at 1.44 Å. Form E, which is 0.26 eV higher, is a pair of O atoms 1.46 Å apart that share one O1 site. Form F, which is 0.27 eV higher, is at (0.00, 0.04, 0.43), with 1 V at 1.85 Å and 1 O at 1.46 Å. Energies are counted from the interstitial's lowest form. The interstitial's lowest hops are one from form C to form D, in which 2 atoms move together, by 1.20 and 1.04 Å, with its saddle at 0.20 eV; one from form A to form C, in which 2 atoms move together, by 1.54 and 0.85 Å, at 0.25 eV; one from form B to form C, in which 2 atoms move together, by 1.04 and 0.87 Å, at 0.26 eV; one from form E to form E, in which 2 atoms move together, by 0.92 and 0.90 Å, at 0.44 eV; one from form E to form F, of 0.87 Å, at 0.44 eV. Of 80 candidate hops, 19 were followed to a saddle, and 6 of those proved to be several hops in a row. The search dropped 26 of the 80 beforehand, for lying over about 5 eV halfway or for sliding to another resting place. As the potential relaxes them, without DFT, the hops that it followed to a saddle cross the crystal in all three directions at 1.83 eV, which is at best an upper limit. That figure doesn't count as a value. Halfway along, and roughly relaxed by the potential in the smaller cell, 6 hops whose saddles weren't reached lie at 0.07 eV, 0.16 eV, 0.30 eV, 0.31 eV, 0.35 eV and 0.46 eV. The search broke down there, so that is no result. One of their bands had its highest image at 12.17 eV when given up, which is no result either. The search was then repeated with PET-OMat as the potential. As the potential relaxes them, without DFT, the hops that it followed to a saddle cross the crystal in all three directions at 1.02 eV, which is at best an upper limit. That figure doesn't count as a value. Halfway along, and roughly relaxed by the potential in the smaller cell, 2 hops whose saddles weren't reached lie at 0.20 eV and 0.28 eV. The search broke down there, so that is no result. One of their bands had its highest image at 1.61 eV when given up, which is no result either. Every barrier, place, length and energy here, but the perfect crystal's, comes from structures that the learned potential relaxed and DFT didn't. Fixed settings of the search for hops, unless a run says otherwise: BFGS relaxes the defect's forms to 0.015 eV/Å or for 150 steps, whichever comes first. Each hop is first relaxed halfway along, in up to 5 of the roomiest ways past the atoms in between. Only hops that may bear on a barrier, and a few more, get a band, by one of those ways. Another way gets one only if its middle lies below that band's top, so a lower way can be missed. A band starts with 5 to 9 images between its ends, and has springs of 1 eV/Å² and the improved tangent. FIRE moves it to 0.3 eV/Å or for 25 steps, and then, with its top image climbing and looser limits for the others, to 0.04 eV/Å or for 80 steps. A band that passes a resting place is split there. A top image that hasn't settled is then moved on its own, by BFGS. A hop is given up if its ends relax to other places, if over 0.12 eV/Å is left on its top image, or if an atom jumps over 2.2 Å between images. In a larger cell BFGS relaxes each form and saddle to 0.01 eV/Å or for 110 steps, with a saddle kept from moving along its unstable mode, or along its band if none is found. It counts as lost there if its fastest atom's distance to one of its 4 nearest neighbours changes by over 0.3 Å. Any band still running 120 minutes into the search is stopped, and so is any relaxation at 180 minutes. Fixed settings of the denser bands in PET-MAD: up to 12 hops that still have no saddle, and may decide the easiest path or the barrier that was asked for, get such bands from two starts, and keep the lower. Those have 7 to 35 images between their ends, whatever number the run has set, and springs of 5 eV/Å². FIRE moves them whole for up to 250 steps, and only then do their top images climb, by BFGS. They are given up 220 minutes into the search, and in this potential the search's other two limits on time are 180 minutes longer than usual. Within one search, any second potential only recalculates the energies, with no atom moved, and its figures aren't given here."]}, "run_times": {"this_calculation": ["The learned potential PET-MAD, relaxations and nudged elastic bands for an interstitial's hops, then single points of the smaller cell in PET-OMat (81 atoms, at least 19 paths, minima and saddles relaxed again with 321 atoms): 4.1 h on 16 vCPUs (Intel Xeon).", "The learned potential PET-OMat, relaxations and nudged elastic bands for an interstitial's hops, then single points of the smaller cell in PET-MAD (81 atoms, at least 23 paths, minima and saddles relaxed again with 321 atoms): 4.7 h on 16 vCPUs (AMD EPYC).", "Together these used 140 vCPU-hours."]}}